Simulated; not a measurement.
{"formula": "Ag2Au6Si", "space_group": "P-62m", "property": "Mössbauer parameters", "of": {"nucleus": "197Au"}, "method": {"name": "r²SCAN", "program": "dft", "known_error": "Those of linear gold(I) were 11 to 38% too small, and those of square-planar gold(III) up to 1.9 mm/s off, most of all where the measured one is near zero."}, "notes": ["Spin–orbit coupling is left out, which can move the gradients at and beside Au. In our tests it moved some heavy elements' by next to nothing, and Bi's in Bi₂Se₃ by over half."], "caution": "Some of these results are doubtful; see the notes after them.", "values": {"sites": {"Au1": {"isomer_shift_mm_per_s": null, "quadrupole_splitting_mm_per_s": -1.19, "Vzz_1e21_V_per_m2": -10.4, "asymmetry": 0.71, "Vzz_axis": "along c (towards a neighbouring Au)"}, "Au2": {"isomer_shift_mm_per_s": null, "quadrupole_splitting_mm_per_s": -1.09, "Vzz_1e21_V_per_m2": -9.93, "asymmetry": 0.43, "Vzz_axis": "along c (towards a neighbouring Au)"}}}, "structure": {"cell": {"a": 7.989, "c": 2.831}, "sites": [["Ag", "2c", "1/3", "2/3", 0], ["Au", "3f", 0.2697, 0, 0], ["Au", "3g", 0.6039, 0, 0.5], ["Si", "1b", 0, 0, 0.5]], "relaxed_in": "r²SCAN", "starting_structure": "a calculated one from the Alexandria database"}, "ground_state": {"method": "r²SCAN", "program": "dft", "energy_above_hull_meV_per_atom": 77, "magnetic_order": "none"}, "notes_on_the_results": {"notes": ["The parameters are for atoms at rest. Velocities are for the γ ray of 77.3 keV. The splitting has the sign of eQVzz, for the ground level's tabulated quadrupole moment Q of +547 mb (Stone, IAEA, INDC(NDS)-0833, 2021). A site's number counts its element's sites in the structure's order.", "At Au1 the isomer shift comes out as +0.77 mm/s.", "At Au1, a coarser mesh of k-points changes the quadrupole splitting by 0.07 mm/s.", "At Au2 the isomer shift comes out as +0.41 mm/s.", "By Löwdin's projections in the DFT code, Au1's d orbitals hold 9.68 electrons, and dxy + dx²−y² − (dxz + dyz)/2 − dz² is +0.02, with z along the axis of Vzz; Au2's d orbitals hold 9.79 electrons, and dxy + dx²−y² − (dxz + dyz)/2 − dz² is +0.02, with z along the axis of Vzz. These counts move charge from anions to cations, so they compare only between sites with like neighbours, and to about 0.03 electron. A positive imbalance makes Vzz more positive, but uneven p orbitals, which aren't counted, often outweigh it.", "The isomer shift is against a source in Pt, from the density at the nucleus by a straight line that is fitted to the measured shifts of 12 sites. It misses those by nearly a fifth of their range, so the shift isn't given as a value."]}, "run_times": {"this_property": ["r²SCAN single point with electric field gradients (9 atoms, 3,509 k-points): 3.2 min on 4 vCPUs (Intel Xeon).", "r²SCAN single point with electric field gradients on a coarser k-mesh as a check (9 atoms, 1,408 k-points): 90 s on 4 vCPUs (Intel Xeon).", "r²SCAN single point (9 atoms, 833 k-points): 40 s on 4 vCPUs (Intel Xeon).", "Together these used 21 vCPU-minutes."]}}